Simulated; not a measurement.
{"formula": "Ho", "space_group": "P6_3/mmc", "property": "relaxed structure and ground state", "method": {"name": "rVV10", "program": "VASP 6.6.1", "in_general": "The crystal is relaxed with density functional theory in VASP, a plane-wave PAW code, using rVV10, a nonlocal van der Waals functional, with spin. DFT starts from a learned potential's guess (PET-MAD or PET-OMat) where that lies near the starting structure, and from the starting structure too where the guess goes far. A few collinear magnetic orders are tried wherever a moment survives, and the relaxation keeps the starting symmetry unless such an order lowers it. All this is at 0 K, for perfectly ordered crystals, without zero-point energy, spin–orbit coupling or a Hubbard U. VASP gives the energies, forces and stresses, and our own optimiser moves the atoms and the cell, with the stress corrected for the finite cutoff.", "caveats": ["Holding 4f in the core can leave false steps in formation energy against La and Lu, which keep it in the valence. We haven't measured them in rVV10. A frozen 4f shell overstates the lanthanides' contraction. In our r²SCAN tests against measured cells, insulators' volumes were typically 2% too large with Pr or Nd and 1 to 2% too small with Dy to Tm, against 0.5% too large with Y, La or Lu.", "Our PAW files hold the 4f electrons of Ho in the core, as those of a trivalent ion, so its 4f moments and levels are left out unless a method treats that shell by name."]}, "notes": ["Ho is calculated as trivalent, with its 4f electrons held in the core, so their moment and levels are left out.", "Holding 4f in the core can leave false steps in formation energy against La and Lu, which keep it in the valence. We haven't measured them in rVV10. A frozen 4f shell overstates the lanthanides' contraction. In our r²SCAN tests against measured cells, insulators' volumes were typically 2% too large with Pr or Nd and 1 to 2% too small with Dy to Tm, against 0.5% too large with Y, La or Lu."], "values": {"volume_Å3_per_atom": 31.31, "density_g_per_cm3": 8.75, "formation_energy_eV_per_atom": 0.0, "band_gap_eV": 0.0, "magnetic_order_without_4f_moments": "none"}, "structure": {"cell": {"a": 3.594, "c": 5.6}, "sites": [["Ho", "2c", "1/3", "2/3", 0.25]], "relaxed_in": "rVV10", "starting_structure": "a measured one from the Crystallography Open Database", "before_relaxation": {"space_group": "P6_3/mmc", "cell": {"a": 3.577, "c": 5.616}, "sites": [["Ho", "2c", "1/3", "2/3", 0.25]]}}, "measured": ["Measured at an unlisted temperature: a = 3.577 Å and c = 5.616 Å (Spedding et al., Acta Crystallographica, 1956; COD 9010994). The relaxed volume is 0.7% larger."], "notes_on_the_results": {"notes": ["Relaxed Ho: space group P6_3/mmc, 2 atoms in the primitive cell, 31.31 Å³ per atom, 8.75 g/cm³", "Neighbours: Ho has 12 Ho (6 at 3.48 and 6 at 3.59 Å) [anticuboctahedron].", "Formation energy: 0.000 eV per atom, from hcp Ho (space group P6_3/mmc).", "Magnetism: no moments. No lower state came from starting with parallel or opposed spins. Ho's 4f moment is left out, since its 4f electrons are held in the core.", "Band gap (rVV10): none, so it is a metal. The density of states at the Fermi level, averaged over about 0.1 eV, is 1.79 per eV per atom."]}, "run_times": {"this_calculation": ["VASP, rVV10 single point, 7 runs (light settings): from 12 s (2 atoms, 756 k-points) to 50 s (4 atoms, 378 k-points, spin-polarised) on 16 vCPUs, summing to 3.3 min.", "The learned potential PET-OMat, finite-difference Hessian to precondition DFT's relaxation, 2 runs (2 atoms): 6 to 8 s each on 4 vCPUs (AMD EPYC).", "VASP, rVV10 relaxation, 2 runs (2 atoms): 26 s (847 k-points, 3 steps) and 1.8 min (2,250 k-points, 4 steps) on 16 vCPUs (AMD EPYC).", "VASP, rVV10 single point with band energies (2 atoms, 847 k-points, bands at 174 k-points): 25 s on 16 vCPUs (Intel Xeon).", "Together these used 96 vCPU-minutes."]}}